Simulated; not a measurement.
{"formula": "YAu", "space_group": "Pm-3m", "property": "relaxed structure and ground state", "method": {"name": "r²SCAN+D3", "program": "dft", "in_general": "The crystal is relaxed with density functional theory in a plane-wave PAW code, using r²SCAN+D3, with spin. That is r²SCAN, a meta-GGA functional, with the D3(BJ) correction for dispersion forces. DFT starts from a learned potential's guess (PET-MAD or PET-OMat) where that lies near the starting structure, and from the starting structure too where the guess goes far. A few collinear magnetic orders are tried wherever a moment survives, and the relaxation keeps the starting symmetry unless such an order lowers it. All this is at 0 K, for perfectly ordered crystals, without zero-point energy, spin–orbit coupling or a Hubbard U. D3 adds an attraction between pairs of atoms, whose strength goes by their elements and their numbers of neighbours. It is used with Becke–Johnson damping and without its three-body term. D4 has one, but its pair terms differ too, since they depend on charges and have other fitted numbers. In the binding between layers, chains or molecules, that difference outweighed the triples in about half of 38 crystals that we compared. For some elements the pairs' strength can change abruptly with the number of neighbours, which put steps of up to 75 meV per atom in the energies of their measured crystals as we scaled the cells. Such steps turned up with Cr, Mn, Fe, Co, Ni, Ge, Mo, Tc, Ru, Pd, In, Sn, W, Re, Tl and Pb, though seldom with some of them."}, "values": {"volume_Å3_per_atom": 22.65, "density_g_per_cm3": 10.48, "formation_energy_eV_per_atom": -0.917, "band_gap_eV": 0.0, "magnetic_order": "none"}, "structure": {"cell": {"a": 3.565}, "sites": [["Y", "1a", 0, 0, 0], ["Au", "1b", 0.5, 0.5, 0.5]], "relaxed_in": "r²SCAN+D3", "starting_structure": "a measured one from the Crystallography Open Database", "before_relaxation": {"space_group": "Pm-3m", "cell": {"a": 3.559}, "sites": [["Y", "1a", 0, 0, 0], ["Au", "1b", 0.5, 0.5, 0.5]]}}, "measured": ["Measured at an unlisted temperature: a = 3.559 Å (Chao et al., Journal of Applied Physics, 1963; COD 1510318). The relaxed volume is 0.5% larger."], "notes_on_the_results": {"notes": ["Relaxed YAu: space group Pm-3m, 2 atoms in the primitive cell, 22.65 Å³ per atom, 10.48 g/cm³", "Neighbours: Y has 8 Au at 3.09 Å and 6 Y at 3.56 Å. Au has 8 Y at 3.09 Å and 6 Au at 3.56 Å.", "Formation energy: −0.917 eV per atom, from hcp Y (space group P6_3/mmc, ferromagnetic in r²SCAN+D3, unlike the real metal; the moments lower it by about 40 meV per atom) and fcc Au (space group Fm-3m).", "Magnetism: no moments. No lower state came from starting with parallel or opposed spins.", "Band gap (r²SCAN+D3): none, so it is a metal. The density of states at the Fermi level, averaged over about 0.1 eV, is 0.50 per eV per atom."]}, "run_times": {"this_calculation": ["r²SCAN+D3 single point, 10 runs: from 1 s (2 atoms, 1,372 k-points, light settings) to 9 s (4 atoms, 864 k-points, spin-polarised, light settings) on 4 vCPUs (AMD EPYC), summing to 34 s.", "r²SCAN+D3 relaxation, 2 runs (2 atoms): 6 s (2,048 k-points, 5 steps) and 8 s (4,394 k-points, 4 steps) on 4 vCPUs (AMD EPYC).", "r²SCAN+D3 single point with band energies (2 atoms, 11×11×11 k-mesh, bands at 176 k-points): 3 s on 4 vCPUs (AMD EPYC).", "s-dftd3, D3 dispersion energies at several volumes (2 atoms): 2 s on 4 vCPUs (Intel Xeon).", "Together these used 3.5 vCPU-minutes."]}}